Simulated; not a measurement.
{"material": "amorphous As₄₄Ge₂₆Te₂₁Se₉", "family": "selector and phase-change alloys", "design": {"base": "As", "second": "Ge", "second_percent": 26, "third": "Te", "third_percent": 21, "fourth": "Se", "fourth_percent": 9}, "nominal_atomic_percent": {"As": 44.0, "Ge": 26.0, "Se": 9.0, "Te": 21.0}, "method": "One cell of this glass, which learned potentials quenched from the melt and DFT then relaxed. One cell's values scatter about the glass's. The melts were cooled under a load, which was chosen to bring six trial glasses near their measured densities. So fast a quench leaves more disorder than a real glass has, and the composition may really crystallise or unmix. VASP then calculated the cells in r²SCAN+rVV10 at one k-point, without spin. A cell counts as relaxed if no force is over 0.15 eV/Å. A learned potential proposes how the ions follow a strain or a field, and directions in which it slides are pinned. That can leave one cell's modulus a fifth too high. The moduli are Voigt's averages, an upper bound. Neighbours are counted within 0.4 Å of the sum of their covalent radii but not across four-membered rings, and their means are over the atoms. The mean bond length averages each kind of bond's median. The formation energy is from the elements' crystals and molecules, whose runs had their own cutoff and k-meshes, with no correction. The electrons' responses are plain r²SCAN's. The spectrum is of independent electrons on a finer mesh, with the empty bands raised by HSE06's shift. Tauc's line is fitted where α is 100,000 to 400,000 per cm. The index is at 1550 nm, from that spectrum alone. The index leaves out the defects' absorption, below the Tauc gap or under 0.25 eV in r²SCAN. A nearly gapless cell's index can be a fifth from the others'.", "check_against_measurements": {"summary": "Against measurements on chalcogenide films and glasses, this method's mean error, and its root-mean-square error in a change, were: density 3% low and 4% (32 cases, and 1 with no value); Young's modulus 14% low and 20% (32 cases); index 7% high and 11% (18 cases); dielectric constant κ 4% high and 24% (8 cases, and 2 with no value); Tauc gap 22% low and 29% (27 cases). Over amorphous materials of all sorts, they were 1% high and 2% for 50 bond lengths, and 1% high and 13% for 53 coordination numbers. Between like materials the Tauc gap did no better than predicting no change. There were too few cases to judge dielectric constant κ. No formation energy or thermal conductivity was compared.", "properties": {"density": {"bar": "met", "least_change_taken_as_resolved": "10%"}, "Young's modulus": {"bar": "missed, with an error in a change of 20%, against a bar of 13% and 44% for predicting no change", "least_change_taken_as_resolved": "22%"}, "refractive index": {"bar": "missed, with an error in a change of 11%, against a bar of 3.5% and 22% for predicting no change", "least_change_taken_as_resolved": "13%"}, "mean bond length": {"bar": "missed, with an error in a change of 2.7% among films, against a bar of 2% and 22% for predicting no change", "least_change_taken_as_resolved": "4%"}, "mean coordination number": {"bar": "missed, with an error in a change of 13% (15% among films), against a bar of 10% and 69% for predicting no change", "least_change_taken_as_resolved": "17%"}}, "failed": {"Tauc gap, between like materials": "an error in a change of 29%, against a bar of 9% and 24% for predicting no change"}}, "atoms_in_the_cell": {"As": 44, "Ge": 26, "Se": 9, "Te": 21}, "density_g_per_cm3": 5.017, "youngs_modulus_gpa": 30.518, "mean_coordination": 2.96, "mean_bond_length_angstrom": 2.527, "formation_energy_ev_per_atom": 0.052, "static_dielectric_constant": 15.697, "refractive_index": 3.953, "tauc_gap_ev": 0.821, "bulk_modulus_gpa": 22.612, "shear_modulus_gpa": 11.967, "electronic_dielectric_constant": 12.499, "hse06_gap_between_levels_at_gamma_ev": 0.958, "failures": [], "structure_from_the_learned_potential": {"cubic_cell_side_angstrom": 14.076, "positions_angstrom": {"As": [[13.562, 10.267, 0.207], [2.581, 3.468, 5.952], [0.399, 4.595, 6.207], [10.81, 1.524, 0.94], [11.464, 9.089, 0.862], [4.118, 5.357, 5.882], [7.149, 11.24, 1.746], [2.548, 6.16, 2.1], [8.165, 7.794, 2.263], [12.672, 12.451, 13.511], [1.156, 8.347, 5.375], [13.047, 6.864, 12.343], [12.883, 9.622, 8.388], [0.746, 4.466, 2.371], [6.205, 2.571, 6.607], [0.051, 9.103, 12.173], [5.82, 6.99, 2.515], [4.831, 11.851, 8.965], [4.748, 0.961, 2.121], [13.712, 11.181, 3.161], [5.722, 2.391, 9.007], [7.277, 0.66, 9.807], [3.025, 7.017, 4.453], [5.046, 0.137, 11.988], [9.474, 12.105, 1.295], [7.886, 9.817, 3.662], [5.059, 8.44, 4.413], [13.669, 12.518, 11.238], [8.664, 2.218, 6.476], [2.32, 8.739, 10.058], [2.448, 10.027, 6.6], [3.903, 8.769, 8.147], [12.396, 6.772, 0.691], [1.992, 0.595, 3.506], [11.996, 9.336, 3.297], [5.008, 8.499, 0.692], [12.568, 10.373, 10.725], [6.4, 8.327, 10.246], [9.234, 11.293, 9.58], [9.193, 0.273, 2.318], [7.412, 9.177, 0.298], [13.554, 5.636, 4.106], [3.4, 13.28, 10.373], [6.845, 12.993, 8.132]], "Ge": [[5.628, 10.562, 10.89], [3.227, 6.447, 7.885], [3.085, 6.737, 11.323], [11.769, 14.001, 10.757], [7.164, 1.5, 1.526], [5.699, 0.191, 6.352], [0.48, 13.758, 0.409], [3.643, 0.267, 14.024], [7.374, 11.271, 5.945], [10.652, 10.495, 7.705], [14.03, 1.32, 8.862], [9.261, 4.577, 6.823], [10.268, 10.387, 11.742], [2.326, 2.965, 3.548], [10.077, 10.855, 3.375], [12.908, 3.048, 7.347], [1.504, 9.598, 3.307], [7.655, 7.154, 12.14], [8.525, 8.998, 9.291], [0.629, 11.326, 7.828], [10.19, 3.667, 1.927], [11.476, 4.304, 3.949], [3.611, 1.119, 8.865], [9.266, 1.776, 8.872], [10.398, 3.441, 10.595], [9.801, 2.018, 12.787]], "Se": [[1.667, 1.383, 13.253], [9.805, 13.761, 12.039], [6.546, 13.128, 4.453], [9.296, 8.589, 7.071], [12.754, 2.096, 10.913], [9.854, 5.821, 4.884], [1.31, 8.119, 1.402], [4.23, 5.366, 9.736], [4.366, 3.321, 2.318]], "Te": [[13.758, 12.36, 5.552], [3.97, 10.574, 3.279], [11.385, 5.005, 8.326], [11.778, 2.048, 5.234], [7.818, 3.559, 3.015], [4.979, 6.385, 13.158], [1.947, 2.894, 9.615], [3.09, 14.072, 6.513], [10.015, 12.192, 5.673], [3.313, 10.204, 12.013], [13.669, 0.81, 2.564], [2.513, 12.137, 0.803], [10.236, 7.77, 10.895], [11.052, 14.018, 8.275], [0.623, 6.344, 8.161], [7.695, 4.846, 10.573], [7.304, 5.84, 7.994], [10.162, 5.485, 0.038], [7.264, 2.515, 13.189], [1.211, 5.466, 12.664], [6.615, 12.198, 12.671]]}}, "structure_relaxed_by_dft": {"cubic_cell_side_angstrom": 14.158, "positions_angstrom": {"As": [[13.701, 10.275, 0.135], [2.625, 3.482, 5.878], [0.435, 4.566, 6.12], [10.776, 1.558, 0.823], [11.566, 9.174, 0.831], [4.188, 5.399, 5.882], [7.182, 11.398, 1.772], [2.563, 6.193, 2.176], [8.172, 7.926, 2.167], [12.827, 12.489, 13.533], [1.165, 8.418, 5.424], [13.1, 6.882, 12.474], [12.923, 9.613, 8.412], [0.709, 4.552, 2.348], [6.266, 2.677, 6.792], [0.023, 9.106, 12.183], [5.824, 7.087, 2.45], [4.931, 11.895, 8.987], [4.813, 0.968, 2.163], [13.764, 11.265, 3.146], [5.81, 2.375, 9.17], [7.363, 0.634, 9.935], [3.025, 7.063, 4.512], [5.122, 0.056, 12.082], [9.531, 12.196, 1.306], [7.92, 9.878, 3.656], [5.077, 8.431, 4.447], [13.793, 12.57, 11.238], [8.719, 2.302, 6.638], [2.283, 8.713, 10.109], [2.462, 10.09, 6.676], [3.903, 8.79, 8.243], [12.502, 6.859, 0.758], [1.493, 0.738, 3.978], [12.046, 9.399, 3.299], [4.98, 8.646, 0.664], [12.635, 10.425, 10.734], [6.467, 8.326, 10.306], [9.312, 11.354, 9.639], [9.218, 0.314, 2.271], [7.373, 9.376, 0.243], [13.59, 5.696, 4.091], [3.486, 13.285, 10.437], [6.95, 13.092, 8.21]], "Ge": [[5.648, 10.552, 10.934], [3.263, 6.445, 7.918], [3.081, 6.734, 11.395], [11.852, 14.058, 10.8], [7.168, 1.543, 1.505], [5.838, 0.269, 6.437], [0.506, 13.839, 0.418], [3.729, 0.177, 14.145], [7.449, 11.458, 6.018], [10.696, 10.529, 7.745], [14.145, 1.308, 8.997], [9.38, 4.669, 6.881], [10.337, 10.398, 11.779], [2.235, 2.958, 3.486], [10.114, 10.944, 3.418], [13.026, 3.006, 7.336], [1.544, 9.701, 3.352], [7.765, 7.226, 12.227], [8.598, 9.038, 9.383], [0.56, 11.365, 7.849], [10.223, 3.679, 1.905], [11.504, 4.325, 3.949], [3.698, 1.092, 8.968], [9.346, 1.879, 9.042], [10.515, 3.547, 10.8], [9.74, 1.968, 12.759]], "Se": [[1.773, 1.344, 13.359], [9.917, 13.74, 12.117], [6.662, 13.284, 4.506], [9.315, 8.629, 7.134], [12.837, 2.072, 11.066], [9.859, 5.867, 4.861], [1.373, 8.19, 1.455], [4.262, 5.381, 9.8], [4.29, 3.318, 2.192]], "Te": [[13.885, 12.407, 5.525], [4.056, 10.627, 3.358], [11.56, 5.009, 8.296], [11.738, 2.079, 5.257], [7.824, 3.617, 2.981], [5.036, 6.512, 13.207], [1.984, 2.877, 9.683], [3.257, 0.039, 6.587], [10.101, 12.281, 5.73], [3.286, 10.222, 12.019], [13.564, 0.81, 2.497], [2.488, 12.18, 0.859], [10.34, 7.737, 10.911], [11.118, 0.038, 8.333], [0.628, 6.304, 8.05], [7.704, 4.876, 10.728], [7.4, 5.866, 8.116], [10.307, 5.528, 0.034], [7.215, 2.498, 13.228], [1.18, 5.441, 12.716], [6.651, 12.171, 12.736]]}}, "run_times": ["melt and quench on a learned NEP in LAMMPS, and an anneal on PET-MAD-S 1.6, 6 runs (100 atoms): 878 to 1,675 s each on 4 vCPUs (AMD EPYC, Intel Xeon).", "r²SCAN+rVV10 relaxation in VASP, 6 runs (100 atoms): 487 to 1,900 s each on 16 vCPUs (AMD EPYC, Intel Xeon).", "r²SCAN response to a field in VASP, 3 runs (100 atoms): 2,538 to 4,106 s each on 16 vCPUs (AMD EPYC).", "r²SCAN+rVV10 force constants in VASP, 3 runs (100 atoms): 570 to 620 s each on 16 vCPUs (AMD EPYC).", "r²SCAN+rVV10 elastic constants in VASP, 6 runs (100 atoms): 1,018 to 1,243 s each on 16 vCPUs (AMD EPYC, Intel Xeon).", "HSE06 levels in VASP, 4 runs (100 atoms): 140 to 220 s each on 16 vCPUs (AMD EPYC).", "r²SCAN optical spectrum in VASP, 4 runs (100 atoms): 461 to 1,044 s each on 16 vCPUs (AMD EPYC, Intel Xeon).", "r²SCAN response to a field in VASP, with no result: 136 s on 16 vCPUs (AMD EPYC)."]}